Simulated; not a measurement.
{"formula": "CaC2O2N2", "space_group": "R3c", "property": "Seebeck coefficient against doping and temperature", "of": {"carriers": "electrons"}, "method": {"name": "Boltzmann equation at a constant relaxation time, on HSE06's bands with spin–orbit coupling, as our own script fitted them to its levels and r²SCAN's", "program": "The DFT code and BoltzTraP2 26.3.1", "known_error": "In our only tests with gaps over 1 eV in r²SCAN, on three oxides and TiCoSb, whose gaps reach 2.2 eV, it fell short of all 14 measured coefficients, typically by a third."}, "notes": ["BoltzTraP2 interpolated the bands from 58 k-points that symmetry leaves distinct, and misses further points near the edges by about 1 meV.", "Each mass is that of one parabolic band with as many electrons and the same conductivity or Seebeck coefficient.", "The values without an axis are for grains of all orientations side by side.", "While one sign of carrier conducts, the coefficient depends on how the relaxation time changes with energy, and not on its length. The second set of values has scattering in proportion to the density of states, which in doped crystals missed measurements by more, nearly always falling short, and sometimes had the wrong sign.", "Doping only moves the Fermi level in the static crystal's bands, which is crude at 10²¹ per cm³. Phonon drag and polarons are left out, and whether the crystal can be so doped or so heated isn't calculated.", "The remaining notes are on the crystal's structure and ground state.", "The gap in r²SCAN is typically 20 to 30% too narrow, by our tests."], "caution": "Some of these results are doubtful; see the notes after them.", "values": {"net_doping_per_cm3": [1e+18, 1e+19, 1e+20, 1e+21], "seebeck_coefficient_microvolt_per_K": {"300 K": [-738, -539, -340, -137], "600 K": [-770, -572, -373, -169], "900 K": [-796, -597, -398, -198]}, "seebeck_coefficient_with_scattering_by_density_of_states_microvolt_per_K": {"300 K": [-728, -529, -332, -132], "600 K": [-768, -570, -371, -169], "900 K": [-807, -608, -410, -214]}, "seebeck_coefficient_by_axis_microvolt_per_K": {"a": {"300 K": [-716, -518, -320, -125], "600 K": [-760, -561, -362, -160], "900 K": [-776, -578, -379, -175]}, "c": {"300 K": [-742, -544, -344, -139], "600 K": [-772, -574, -375, -171], "900 K": [-799, -600, -402, -201]}}, "conductivity_over_relaxation_time_1e18_per_ohm_m_s": {"300 K": [0.009, 0.09, 0.9, 8.4], "600 K": [0.0068, 0.068, 0.68, 6.2], "900 K": [0.0054, 0.054, 0.53, 4.9]}, "conductivity_over_relaxation_time_by_axis_1e18_per_ohm_m_s": {"a": {"300 K": [0.0023, 0.023, 0.23, 1.9], "600 K": [0.0015, 0.015, 0.15, 1.4], "900 K": [0.0011, 0.011, 0.11, 1.0]}, "c": {"300 K": [0.022, 0.22, 2.2, 21], "600 K": [0.017, 0.17, 1.7, 16], "900 K": [0.014, 0.14, 1.4, 13]}}, "fermi_level_above_the_conduction_band_bottom_eV": {"300 K": [-0.17, -0.11, -0.05, 0.03], "600 K": [-0.38, -0.26, -0.14, -0.01], "900 K": [-0.6, -0.43, -0.25, -0.05]}, "conductivity_mass_in_electron_masses": {"300 K": [3.1, 3.1, 3.1, 3.3], "600 K": [4.1, 4.1, 4.2, 4.5], "900 K": [5.2, 5.2, 5.3, 5.8]}, "seebeck_mass_in_electron_masses": {"300 K": [6.6, 6.6, 6.5, 5.4], "600 K": [4.3, 4.3, 4.2, 3.6], "900 K": [3.5, 3.5, 3.4, 3.1]}, "highest_power_factor_over_relaxation_time_1e10_W_per_m_K2_s": {"300 K": 18, "600 K": 18, "900 K": 19}, "doping_at_that_power_factor_per_cm3": {"300 K": 6e+20, "600 K": 7e+20, "900 K": 1e+21}, "seebeck_coefficient_at_that_power_factor_microvolt_per_K": {"300 K": -186, "600 K": -197, "900 K": -198}, "gap_of_these_bands_eV": 5.22}, "structure": {"cell": {"a": 11.503, "c": 12.074}, "sites": [["Ca", "18b", 0.0063, 0.3585, 0], ["C", "18b", 0.122, 0.0158, 0.1428], ["C", "18b", 0.1307, 0.0441, 0.883], ["O", "18b", 0.1261, 0.4242, 0.8152], ["O", "18b", 0.1663, 0.4086, 0.5448], ["N", "18b", 0.0165, 0.1263, 0.6417], ["N", "18b", 0.0461, 0.1353, 0.3842]], "relaxed_in": "r²SCAN", "starting_structure": "a calculated one from the Materials Project"}, "ground_state": {"method": "r²SCAN", "program": "dft", "energy_above_hull_meV_per_atom": 6, "magnetic_order": "none"}, "notes_on_the_results": {"notes": ["The bands are r²SCAN's, corrected by a fit to HSE06's own levels at 36 k-points. Near the edges the fit misses a point that is left out of it by about 1 meV, on average.", "The bands have a gap of 5.22 eV, against a gap of 4.31 eV in r²SCAN with spin–orbit coupling.", "Within 0.3 eV of their bottom, the conduction bands have minima at the zone-boundary point k = (0.5, 0.5, 0) (3 valleys), at Γ (one valley, 0.02 eV higher) and at a point near k = (0.23, 0.54, 0.5) (one valley, 0.29 eV higher). Here k is in the reciprocal axes of the conventional cell. Valleys with a barrier of under 15 meV between them count as one.", "The highest power factor is sought among the dopings of 10¹⁷ to 10²¹ per cm³ that give the coefficient the carriers' own sign, and leave the Fermi level within 0.5 eV of the gap. At 900 K it is still rising at one of those limits."]}, "run_times": {"this_property": ["r²SCAN+SOC single point with band energies, 3 runs (42 atoms, 3×3×3 k-mesh): from 23 s (bands at 6 k-points) to 3.3 min (bands at 62 k-points) on 16 vCPUs (Intel Xeon), summing to 5.5 min.", "Gaussian-process model of a hybrid's correction to the bands, 3 runs: 2 s each on 4 vCPUs (AMD EPYC), summing to 6 s.", "HSE06+SOC single point with band energies, 5 runs (42 atoms, 3×3×3 k-mesh, bands at 6 k-points, light settings): 9.9 to 32 min each on 16 vCPUs, summing to 1.9 h.", "BoltzTraP2, band interpolation and Boltzmann transport (42 atoms, 40 bands, 58 irreducible k-points): 6 s on 4 vCPUs (AMD EPYC).", "BoltzTraP2, band interpolation and search for valleys (42 atoms, 40 bands, 58 irreducible k-points): 3 s on 4 vCPUs (AMD EPYC).", "Together these used 32 vCPU-hours."]}}